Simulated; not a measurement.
{"formula": "La2AgSi2", "space_group": "C2/m", "property": "surface energy and work function", "of": {"face": "(2 0 -1)", "termination": "Si, with La at 0.21 Å beneath it as cut"}, "method": {"name": "r²SCAN on a slab", "program": "dft", "known_error": "In our r²SCAN tests on four faces of Fe and Ni, work functions were 0.25 to 1.0 eV too low, and Fe's mean surface energy matched measurement; other magnets' are untested."}, "notes": ["The slab was started in the crystal's magnetic order, and no other was tried at the face.", "The surface stress is rough: in our test on one face of a metal, it went from 0.8 to 1.9 N/m with the mesh and the thickness.", "The cut breaks 13.8 La–Si (3.32 to 3.37 Å), 4.6 La–Ag (3.26 Å), 4.6 La–La (3.67 Å) and 2.3 Si–Si (2.37 Å) bonds per nm², for the two new faces together.", "The slab is bare and stoichiometric. A learned potential (PET-OMat) chose its cut and starting positions, from which r²SCAN relaxed it. A reconstruction may have been missed, and no other thickness was tried.", "The remaining notes are on the crystal's structure and ground state.", "r²SCAN can give a metal moments that are too large, or that the real one lacks, and can choose the wrong order."], "caution": "The crystal's structure or ground state is in some doubt; see the notes after the results.", "values": {"surface_energy_J_per_m2": 0.7, "work_function_eV": 2.48, "tensile_surface_stress_averaged_over_directions_N_per_m": 1.1, "outer_atoms_move_out_from_slab_middle_A": {"Si": -0.52}}, "structure": {"cell": {"a": 11.291, "b": 4.479, "c": 11.133, "beta": 118.99}, "sites": [["La", "4i", 0.1044, 0, 0.4081], ["La", "4i", 0.2915, 0, 0.8432], ["Ag", "4i", 0.4307, 0, 0.1781], ["Si", "4i", 0.0408, 0, 0.9201], ["Si", "4i", 0.3907, 0, 0.3928]], "relaxed_in": "r²SCAN", "starting_structure": "a calculated one from the Alexandria database", "slab": {"atoms": 20, "thickness_A": 11.3, "surface_cell": {"a": 4.48, "b": 10.0, "gamma": 77.1}}}, "ground_state": {"method": "r²SCAN", "program": "dft", "energy_above_hull_meV_per_atom": 26, "magnetic_order": "ferromagnetic", "kind_of_order_is_decided_in_this_method": false}, "notes_on_the_results": {"notes": ["The remaining notes are on the crystal's structure and ground state.", "The magnetic order is undecided, since the lowest states are too close to rank with confidence."]}, "run_times": {"this_property": ["The learned potential PET-OMat, first guess at the structure, which DFT may not use (10 atoms): 13 s on 4 vCPUs (AMD EPYC).", "The learned potential PET-OMat, screening and relaxations of candidate slabs, 3 runs (at most 96 atoms): from 28 s (1 face) to 2.8 min (14 faces) on 16 vCPUs, summing to 4.0 min.", "r²SCAN relaxation in a fixed cell, 3 runs (spin-polarised, cell with vacuum, 6 steps): from 44 s (20 atoms, 36 k-points) to 6.2 min (20 atoms, 81 k-points) on 16 vCPUs, summing to 9.2 min.", "r²SCAN single point, 6 runs (spin-polarised): from 75 s (10 atoms, 936 k-points) to 6.6 min (50 atoms, 25 k-points, cell with vacuum) on 16 vCPUs, summing to 17 min.", "Together these used 8.0 vCPU-hours.", "These runs were for 3 cuts of its faces together."]}}